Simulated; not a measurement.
{"material": "Pt(111) on PbF₂(111) (fluorite structure)", "family": "metal films on oxides and halides", "design": {"metal": "Pt(111)", "substrate": "PbF2(111)"}, "interface": "Pt(111) on PbF₂(111) (fluorite structure)", "metal_structure": "fcc", "model": "A clean film on a clean face, at 0 K. It is strained to a common cell with at least six of its atoms to a layer, and never to a smaller one or a multiple of that, even where the two lattices match, so it usually meets the face at many different sites. The work of adhesion is the work to part them, or twice the metal's surface energy if that is less. The contact angle follows from it by the Young–Dupré equation.", "method": "r²SCAN+rVV10 with PAW at 450 eV, in the DFT code. The learned potential PET-MAD searched for the face's reconstruction and the film's placing, and DFT relaxed the lowest that it found, with the ceramic's lower half held and the film's outer layers rigid. There is no dipole correction. Each material's crystal and surface energy, and an insulator's band edges, were calculated once beforehand, and aren't among this design's timed runs.", "check_against_measurements": {"summary": "The work of adhesion was compared with published wetting, mostly read at second hand (Harding 1970, Ogino 1973, Li 1992, Gladkikh 2015, and others). Nearly all is of liquid drops, whose works were divided by 0.78, the median ratio of the liquids' measured tensions to the calculated surface energies. On 46 pairs, changes were 0.73 J/m² off, against 0.84 for predicting none, but changes of substrate alone were no better than predicting none, and Fe, Co and Ni on silica came out about 1 J/m² too low. So the least change is supported only for a change of metal. A single contact angle, fitted to all pairs, does better, at 0.60. Pairs that reacted in the laboratory were left out, though some are allowed here, such as Ti on MgO. The angle was not scored, and the height and the barrier are unchecked. Three pairs that were found later, on Y₂O₃ and BaTiO₃, were missed by 0.4 to 0.6 J/m², and leave those figures nearly as they are. Only 16 of the listed crystals were compared, so the rest are unchecked, as are films of Sb, Bi and compounds.", "properties": {"work of adhesion": {"bar": "missed, with an error in a change of 0.73 J/m² where at most 0.45 was allowed, and 73% of signs right where 80% were needed", "least_change_taken_as_resolved": "0.8 J/m²"}}, "failed": {"a work of adhesion's change between two substrates": "an error in a change of 0.68 J/m², against a bar of 0.45 and 0.60 for predicting no change"}}, "warnings": ["There is no spin–orbit coupling, which weakens the bonds of metallic bismuth, and lowers the conduction edge of a compound of lead or bismuth."], "work_of_adhesion_J_per_m2": 0.82, "work_to_part_J_per_m2": 0.82, "work_to_part_before_sides_relax_J_per_m2": 0.97, "work_to_part_by_PET_MAD_J_per_m2": 0.35, "given_back_as_sides_relax_J_per_m2": {"film": 0.02, "ceramic": 0.13}, "contact_angle_degrees": 128, "metal_surface_energy_J_per_m2": 2.1, "ceramic_surface_energy_mean_of_both_faces_J_per_m2": 0.38, "first_layer_above_highest_ceramic_atom_angstrom": 2.16, "first_layer_to_nearest_ceramic_atom": {"Pt–F": {"least_angstrom": 2.21, "mean_angstrom": 3.04, "film_atoms": 9, "film_atoms_near_the_least": 2, "near_means_within_angstrom": 0.35}, "Pt–Pb": {"least_angstrom": 3.01, "mean_angstrom": 3.31, "film_atoms": 9, "film_atoms_near_the_least": 6, "near_means_within_angstrom": 0.35}}, "in_the_top_angstrom_of_a_cell_of_the_bare_face": "1 F and 1 Pb", "area_angstrom2": 60.1, "film_principal_strains": [0.0004, 0.0004], "angle_as_laid_between_film_shortest_in_plane_bond_and_face_shortest_repeat_degrees": 0.0, "k_mesh": [4, 4, 1], "electron_barrier_with_HSE06_edges_eV": 3.32, "ceramic_HSE06_gap_on_its_mesh_eV": 5.75, "barrier_range_over_the_middle_atoms_eV": 0.52, "barrier_definition": "The bulk's HSE06 conduction edge, lined up on the electrostatic potential at the slab's middle atoms, less the slab's r²SCAN+rVV10 Fermi level. The range is the span of those atoms' line-ups. That span is between single sites of a thin, relaxed slab, and isn't the mean's error. In 173 test designs the innermost atoms alone moved the mean by at most about 0.25 eV.", "bulk_HSE06_and_r2SCAN_edges_seconds_on_16_CPUs": 18, "crystals": ["PbF₂ is indexed in Fm-3m, with a = 5.891 Å, as DFT relaxed it. It started from the Crystallography Open Database's entry 9014557, which PET-MAD relaxed first."], "structure_relaxed_by_PET_MAD": {"cell_angstrom": [[8.331, 0.0, 0.0], [4.165, 7.215, 0.0], [0.0, 0.0, 28.448]], "elements": ["F", "F", "F", "F", "Pb", "Pb", "Pb", "Pb", "F", "F", "F", "F", "F", "F", "F", "F", "Pb", "Pb", "Pb", "Pb", "F", "F", "F", "F", "F", "F", "F", "F", "Pb", "Pb", "Pb", "Pb", "F", "F", "F", "F", "Pt", "Pt", "Pt", "Pt", "Pt", "Pt", "Pt", "Pt", "Pt", "Pt", "Pt", "Pt", "Pt", "Pt", "Pt", "Pt", "Pt", "Pt", "Pt", "Pt", "Pt", "Pt", "Pt", "Pt", "Pt", "Pt", "Pt", "Pt", "Pt", "Pt", "Pt", "Pt", "Pt", "Pt", "Pt", "Pt"], "positions_angstrom": [[4.164, 2.404, 5.5], [6.246, 6.011, 5.5], [8.329, 2.404, 5.5], [10.412, 6.011, 5.5], [2.078, 1.2, 6.155], [4.161, 4.807, 6.155], [6.244, 1.2, 6.155], [8.326, 4.807, 6.155], [12.495, 7.213, 7.05], [10.412, 3.606, 7.05], [8.33, 7.213, 7.05], [6.247, 3.606, 7.05], [2.081, 1.201, 8.611], [4.163, 4.808, 8.611], [6.246, 1.201, 8.611], [8.329, 4.808, 8.611], [0.0, 0.0, 9.525], [2.083, 3.607, 9.525], [4.165, 0.0, 9.525], [6.248, 3.607, 9.525], [4.158, 2.401, 10.383], [6.266, 6.007, 10.41], [8.339, 2.42, 10.412], [10.396, 5.998, 10.376], [12.461, 7.189, 12.032], [10.516, 3.596, 12.087], [8.387, 7.298, 12.082], [6.17, 3.549, 12.1], [4.138, 2.384, 13.003], [6.251, 5.998, 12.971], [8.33, 2.402, 12.97], [10.379, 5.983, 12.879], [2.067, 1.181, 13.53], [4.128, 4.904, 13.853], [6.332, 1.097, 13.875], [8.332, 4.802, 13.343], [17.661, 10.192, 16.139], [16.256, 7.78, 16.108], [19.061, 12.604, 16.084], [14.871, 10.178, 16.107], [13.52, 7.799, 16.107], [16.253, 12.575, 16.047], [20.452, 10.198, 16.086], [19.023, 7.78, 16.05], [21.785, 12.57, 16.064], [19.232, 11.096, 18.416], [17.849, 8.684, 18.429], [20.63, 13.499, 18.426], [16.452, 11.104, 18.43], [15.076, 8.696, 18.438], [17.852, 13.506, 18.415], [22.014, 11.105, 18.426], [20.629, 8.696, 18.414], [23.423, 13.517, 18.295], [20.732, 11.959, 20.681], [19.343, 9.554, 20.681], [17.955, 7.149, 20.681], [17.955, 11.959, 20.681], [16.566, 9.554, 20.681], [15.178, 7.149, 20.681], [15.178, 11.959, 20.681], [13.789, 9.554, 20.681], [12.401, 7.149, 20.681], [17.955, 10.356, 22.948], [16.566, 7.951, 22.948], [19.343, 12.76, 22.948], [15.178, 10.356, 22.948], [13.789, 7.951, 22.948], [16.566, 12.76, 22.948], [20.732, 10.356, 22.948], [19.343, 7.951, 22.948], [22.12, 12.76, 22.948]]}, "structure_relaxed_by_DFT": {"cell_angstrom": [[8.331, 0.0, 0.0], [4.165, 7.215, 0.0], [0.0, 0.0, 28.448]], "elements": ["F", "F", "F", "F", "Pb", "Pb", "Pb", "Pb", "F", "F", "F", "F", "F", "F", "F", "F", "Pb", "Pb", "Pb", "Pb", "F", "F", "F", "F", "F", "F", "F", "F", "Pb", "Pb", "Pb", "Pb", "F", "F", "F", "F", "Pt", "Pt", "Pt", "Pt", "Pt", "Pt", "Pt", "Pt", "Pt", "Pt", "Pt", "Pt", "Pt", "Pt", "Pt", "Pt", "Pt", "Pt", "Pt", "Pt", "Pt", "Pt", "Pt", "Pt", "Pt", "Pt", "Pt", "Pt", "Pt", "Pt", "Pt", "Pt", "Pt", "Pt", "Pt", "Pt"], "positions_angstrom": [[4.164, 2.404, 5.5], [6.246, 6.011, 5.5], [8.329, 2.404, 5.5], [10.412, 6.011, 5.5], [2.078, 1.2, 6.155], [4.161, 4.807, 6.155], [6.244, 1.2, 6.155], [8.326, 4.807, 6.155], [12.495, 7.213, 7.05], [10.412, 3.606, 7.05], [8.33, 7.213, 7.05], [6.247, 3.606, 7.05], [2.081, 1.201, 8.611], [4.163, 4.808, 8.611], [6.246, 1.201, 8.611], [8.329, 4.808, 8.611], [0.0, 0.0, 9.525], [2.083, 3.607, 9.525], [4.165, 0.0, 9.525], [6.248, 3.607, 9.525], [4.153, 2.397, 10.325], [6.209, 6.036, 10.412], [8.332, 2.359, 10.413], [10.427, 6.02, 10.391], [12.434, 7.178, 11.991], [10.625, 3.55, 12.087], [8.386, 7.424, 12.088], [6.027, 3.48, 12.089], [4.127, 2.381, 13.042], [6.303, 5.972, 12.812], [8.324, 2.47, 12.812], [10.295, 5.942, 12.801], [1.96, 1.131, 13.316], [4.132, 5.05, 13.63], [6.438, 1.053, 13.629], [8.301, 4.791, 11.996], [17.954, 10.362, 15.851], [16.549, 7.945, 15.843], [19.362, 12.761, 15.737], [15.159, 10.353, 15.843], [13.804, 7.966, 15.796], [16.584, 12.738, 15.783], [20.736, 10.382, 15.738], [19.327, 7.987, 15.783], [22.099, 12.755, 15.745], [19.306, 11.142, 18.078], [17.905, 8.727, 18.112], [20.683, 13.528, 18.079], [16.513, 11.136, 18.112], [15.118, 8.724, 18.116], [17.899, 13.533, 18.054], [22.061, 11.142, 18.079], [20.673, 8.728, 18.054], [23.464, 13.543, 18.044], [20.647, 11.917, 20.329], [19.259, 9.512, 20.329], [17.87, 7.107, 20.329], [17.87, 11.917, 20.329], [16.482, 9.512, 20.329], [15.094, 7.107, 20.329], [15.094, 11.917, 20.329], [13.705, 9.512, 20.329], [12.317, 7.107, 20.329], [17.87, 10.313, 22.596], [16.482, 7.908, 22.596], [19.259, 12.718, 22.596], [15.094, 10.313, 22.596], [13.705, 7.908, 22.596], [16.482, 12.718, 22.596], [20.647, 10.313, 22.596], [19.259, 7.908, 22.596], [22.036, 12.718, 22.596]]}, "notes_on_the_results": {"warnings": ["The ceramic itself would cleave for less than the work of adhesion, at 0.75 J/m²."]}, "run_times": ["search of a film's placings with PET-MAD (72 atoms): 50 s on 16 vCPUs (Intel Xeon).", "r²SCAN+rVV10 relaxation of a slab, 5 runs (36 to 72 atoms): 44 to 1,101 s each on 16 vCPUs (AMD EPYC, Intel Xeon).", "r²SCAN+rVV10 levels of a slab (72 atoms): 127 s on 16 vCPUs (AMD EPYC)."]}